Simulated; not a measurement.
{"formula": "K(NH3)OH", "space_group": "C2/m", "property": "band gap", "method": {"name": "HSE06, without phonons or spin–orbit coupling, but for the values that name the coupling", "program": "dft", "known_error": "In our tests on crystals other than halides to which it gave 4 to 6 eV, HSE06 missed 14 measured band gaps by 0.4 eV on average, nearly always too narrow, and 28 edges of absorption by as much, either way."}, "notes": ["Coordinates of k are in the reciprocal axes of the conventional cell."], "structure": {"cell": {"a": 8.43, "b": 4.877, "c": 7.887, "beta": 115.9}, "sites": [["K", "4i", 0.0915, 0, 0.3322], ["O", "4i", 0.2361, 0, 0.7049], ["N", "4i", 0.3643, 0, 0.1494], ["H", "4i", 0.3159, 0, 0.0059], ["H", "4i", 0.3641, 0, 0.7609], ["H", "8j", 0.1838, 0.3292, 0.8118]], "relaxed_in": "r²SCAN+rVV10", "starting_structure": "a calculated one from the Alexandria database"}, "values": {"band_gap_eV": 5.66, "gap_type": "indirect", "valence_top_at": "zone-boundary point k = (0.5, 0.5, −0.5)", "conduction_bottom_at": "Γ", "least_direct_gap_eV": 5.73, "least_direct_gap_at": "Γ", "band_gap_with_spin_orbit_eV": 5.66}, "ground_state": {"method": "r²SCAN+rVV10", "program": "dft", "energy_above_hull_meV_per_atom": 12, "band_gap_eV": 4.4, "magnetic_order": "none"}, "notes_on_the_results": {"notes": ["Spin–orbit coupling doesn't change the gap in r²SCAN on this structure, and so is taken not to change HSE06's."]}, "run_times": {"this_property": ["HSE06 single point with band energies (14 atoms, 48 k-points, bands at 5 k-points): 7 s on 16 vCPUs (Intel Xeon).", "r²SCAN single point, 2 runs (14 atoms): 12 s (75 k-points) and 28 s (288 k-points) on 4 vCPUs (Intel Xeon).", "r²SCAN single point with band energies (14 atoms, 75 k-points, bands at 129 k-points): 5 s on 16 vCPUs (Intel Xeon).", "r²SCAN single point with band energies, 2 runs (14 atoms, 75 k-points): 15 s (bands at 15 k-points) and 21 s (bands at 42 k-points) on 4 vCPUs (Intel Xeon).", "r²SCAN+SOC single point with band energies (14 atoms, 75 k-points, with a search for the band edges over many further k-points): 7 s on 16 vCPUs (Intel Xeon).", "Together these used 10 vCPU-minutes.", "Of these, the runs added for a study of the band edges with spin–orbit coupling (methods run: r²SCAN, r²SCAN+SOC) used 8.3 vCPU-minutes.", "A calculation may also rest on runs that weren't added for it."]}}